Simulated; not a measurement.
{"formula": "C10H10Cl3MnN2O", "space_group": "P-1", "property": "Bader charges", "method": {"name": "r²SCAN+rVV10, with Bader's analysis of the density", "program": "our DFT code", "known_error": "In our tests on over 100 crystals, our DFT code's and VASP's mean charges of an element differed by 0.01 e in the median, and by about 0.3 e at most, in perchlorates, where our DFT code's match a calculation with all the electrons."}, "notes": ["Sites are numbered by element in the order of the structure's list, and are given only where an element's atoms differ by 0.05 e or more.", "A Bader charge is not an oxidation state: in a salt it's usually smaller, and in an alloy it also counts how the atoms share the space.", "Our own script averages the atoms' charges, and gives any maximum of the density on a bond between two like atoms of a non-metal or metalloid to those atoms.", "The remaining notes are on the crystal's structure and ground state.", "Without a U, the gap in r²SCAN+rVV10 of a compound with moments on an open d shell can be several times too narrow.", "r²SCAN+rVV10 can choose the wrong magnetic order, or give one to a crystal that really has none."], "caution": "Some of these results are doubtful; see the notes after them.", "values": {"mean_charges_e": null}, "structure": {"cell": {"a": 6.508, "b": 9.802, "c": 10.033, "alpha": 83.36, "beta": 72.58, "gamma": 79.26}, "sites": [["N", "2i", 0.2333, 0.3765, 0.1775], ["N", "2i", 0.2544, 0.2272, 0.408], ["H", "2i", 0.2105, 0.3797, 0.978], ["H", "2i", 0.2251, 0.6341, 0.9274], ["H", "2i", 0.2599, 0.034, 0.514], ["H", "2i", 0.2575, 0.7687, 0.1161], ["H", "2i", 0.2719, 0.6462, 0.3434], ["H", "2i", 0.271, 0.5302, 0.5304], ["H", "2i", 0.2945, 0.1185, 0.729], ["H", "2i", 0.2938, 0.3731, 0.7376], ["H", "2i", 0.3482, 0.9392, 0.9089], ["H", "2i", 0.3332, 0.8403, 0.7996], ["Mn", "2i", 0.2106, 0.1693, 0.2285], ["C", "2i", 0.2246, 0.4434, 0.055], ["C", "2i", 0.2329, 0.5841, 0.0284], ["C", "2i", 0.2518, 0.4473, 0.2802], ["C", "2i", 0.2513, 0.6583, 0.1328], ["C", "2i", 0.2598, 0.3645, 0.4097], ["C", "2i", 0.2671, 0.1424, 0.5204], ["C", "2i", 0.2609, 0.5893, 0.26], ["C", "2i", 0.2726, 0.4198, 0.5277], ["C", "2i", 0.2844, 0.1908, 0.6405], ["C", "2i", 0.285, 0.3314, 0.6444], ["O", "2i", 0.4237, 0.858, 0.8564], ["Cl", "2i", 0.1833, 0.1315, 0.0155], ["Cl", "2i", 0.1929, 0.7522, 0.6694], ["Cl", "2i", 0.2135, 0.9473, 0.3039]], "relaxed_in": "r²SCAN+rVV10", "starting_structure": "a measured one from the Crystallography Open Database"}, "ground_state": {"method": "r²SCAN+rVV10", "program": "our DFT code", "energy_above_hull_meV_per_atom": 205, "magnetic_order": "antiferromagnetic"}, "notes_on_the_results": {"notes": ["A run for this analysis departs from the ground state's: the energy differs by over 25 meV per atom and a moment differs by 1.59 μB. So one of the two isn't converged, or they are in different states. For that reason its figures, which follow, don't count as the crystal's values.", "Bader charges, in e, as each element's mean: N −1.32, H +0.21, Mn +1.58, C +0.20, O −1.22 and Cl −0.61.", "Where an element's atoms differ, their charges by site are: H1 +0.11, H2 +0.11, H3 +0.15, H4 +0.13, H5 +0.10, H6 +0.11, H7 +0.10, H8 +0.07, H9 +0.62, H10 +0.62, C1 +0.50, C2 −0.01, C3 +0.50, C4 −0.01, C5 +0.50, C6 +0.53, C7 −0.02, C8 −0.01, C9 +0.02, C10 −0.02, Cl1 −0.62, Cl2 −0.64 and Cl3 −0.58.", "The atoms' regions have mean volumes, in Å³, of: N 12.2, H 5.1, Mn 9.3, C 10.2, O 17.0 and Cl 31.6.", "The remaining notes are on the crystal's structure and ground state.", "Its volume ends 5% smaller than in the measured structure from which it began. The calculation leaves out thermal and zero-point expansion."]}, "run_times": {"this_property": ["Our DFT code, r²SCAN+rVV10 single point with Bader charges (108 atoms, 36 k-points, spin-polarised): 6.5 min on 16 vCPUs (Intel Xeon)."]}}